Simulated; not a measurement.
{"formula": "CaIrIn", "space_group": "Pnma", "property": "electric field gradients and quadrupole couplings", "method": {"name": "r²SCAN", "program": "dft", "known_error": "These runs use's own PAW data, which differ from the ground state's."}, "notes": ["The gradients are for atoms at rest. Vzz is the tensor's principal value of largest size. A coupling is the size of eQVzz/h, for the isotope's tabulated quadrupole moment Q (Stone, IAEA, INDC(NDS)-0833, 2021).", "Spin–orbit coupling is left out, which can move the gradients at and beside Ir and In. In our tests it moved some heavy elements' by next to nothing, and Bi's in Bi₂Se₃ by over half."], "caution": "Some of these results are doubtful; see the notes after them.", "values": {"sites": {"Ca": {"Vzz_1e21_V_per_m2": 1.54, "asymmetry": 0.35, "isotope": "43Ca", "quadrupole_coupling_size_MHz": 1.51, "highest_NQR_line_MHz": 0.32}, "Ir": {"Vzz_1e21_V_per_m2": -9.11, "asymmetry": 0.91, "Vzz_axis": "towards a neighbouring In", "isotope": "191Ir", "quadrupole_coupling_size_MHz": 180, "highest_NQR_line_MHz": 102}, "In": {"Vzz_1e21_V_per_m2": -6.4, "asymmetry": 0.47, "isotope": "115In", "quadrupole_coupling_size_MHz": 120, "highest_NQR_line_MHz": 19.6}}}, "structure": {"cell": {"a": 7.298, "b": 4.342, "c": 8.257}, "sites": [["Ca", "4c", 0.0242, 0.25, 0.1759], ["Ir", "4c", 0.2768, 0.25, 0.8793], ["In", "4c", 0.1517, 0.25, 0.5687]], "relaxed_in": "r²SCAN", "starting_structure": "a guess, made by putting other elements into another crystal's structure, and relaxing or resizing it with learned potentials"}, "ground_state": {"method": "r²SCAN", "program": "dft", "energy_above_hull_meV_per_atom": 39, "magnetic_order": "none"}, "notes_on_the_results": {"notes": ["By Löwdin's projections in the DFT code, Ir's d orbitals hold 8.36 electrons, and dxy + dx²−y² − (dxz + dyz)/2 − dz² is +0.09, with z along the axis of Vzz. These counts move charge from anions to cations, so they compare only between sites with like neighbours, and to about 0.03 electron. A positive imbalance makes Vzz more positive, but uneven p orbitals, which aren't counted, often outweigh it.", "The gradient at Ir is less sure than the known error says.", "At Ca and In, a coarser mesh of k-points may change the gradient by up to a quarter, or by 0.04 × 10²¹ V/m² where it is small.", "Where the asymmetry is near 1, Vzz's sign and axis say little."]}, "run_times": {"this_property": ["r²SCAN single point with electric field gradients (12 atoms, 756 k-points): 76 s on 4 vCPUs (Intel Xeon).", "r²SCAN single point with electric field gradients on a coarser k-mesh as a check (12 atoms, 360 k-points): 36 s on 4 vCPUs (Intel Xeon).", "r²SCAN single point (12 atoms, 360 k-points): 13 s on 16 vCPUs (AMD EPYC).", "Together these used 11 vCPU-minutes."]}}